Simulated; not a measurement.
{"formula": "Mg3Al2", "space_group": "P4_132", "property": "barrier to an atom's migration", "of": {"atom": "Mg", "mechanism": "interstitial", "path": "the easiest that leads in all three directions"}, "method": {"name": "r²SCAN in a supercell, on paths from nudged elastic bands in the learned potential PET-MAD", "program": "The DFT code, with UPET 0.3.1 and ASE 3.30 for the paths", "known_error": "For self-interstitials in our tests, plain r²SCAN was within 0.06 eV of the measured barrier in four pure metals, and 0.8 eV above it in platinum."}, "notes": ["The barrier is the least energy, above the lowest form of one isolated interstitial, at which the hops that were found join into one network in three directions. The energy to make the interstitial, its binding to other defects, and zero-point motion are left out.", "The supercell has 80 atoms and repeats every 12.7 Å, with the crystal's lattice held. The interstitial is neutral, since the crystal is a metal.", "The potential's own figures, the hops' lengths, the neighbours at the saddle and the size corrections come from structures that the learned potential PET-MAD relaxed and DFT didn't. The potential was trained on r²SCAN.", "Each energy has its own size correction, for the strain between the defect and its periodic copies, which the potential finds in a cell of 320 atoms.", "The search follows a limited number of forms and hops, and can miss a lower path.", "Fixed settings of the search for hops, unless a run says otherwise: BFGS relaxes the defect's forms to 0.015 eV/Å or for 150 steps, whichever comes first. Each hop is first relaxed halfway along, in up to 5 of the roomiest ways past the atoms in between. Only hops that may bear on a barrier, and a few more, get a band, by one of those ways. Another way gets one only if its middle lies below that band's top, so a lower way can be missed. A band starts with 5 to 9 images between its ends, and has springs of 1 eV/Å² and the improved tangent. FIRE moves it to 0.3 eV/Å or for 25 steps, and then, with its top image climbing and looser limits for the others, to 0.04 eV/Å or for 80 steps. A band that passes a resting place is split there. A top image that hasn't settled is then moved on its own, by BFGS. A hop is given up if its ends relax to other places, if over 0.12 eV/Å is left on its top image, or if an atom jumps over 2.2 Å between images. In a larger cell BFGS relaxes each form and saddle to 0.01 eV/Å or for 110 steps, with a saddle kept from moving along its unstable mode, or along its band if none is found. It counts as lost there if its fastest atom's distance to one of its 4 nearest neighbours changes by over 0.3 Å. Any band still running 120 minutes into the search is stopped, and so is any relaxation at 180 minutes.", "Fixed settings of the denser bands in PET-MAD: up to 12 hops that still have no saddle, and may decide the easiest path or the barrier that was asked for, get such bands from two starts, and keep the lower. Those have 7 to 35 images between their ends, whatever number the run has set, and springs of 5 eV/Å². FIRE moves them whole for up to 250 steps, and only then do their top images climb, by BFGS. They are given up 220 minutes into the search, and in this potential the search's other two limits on time are 180 minutes longer than usual.", "Fixed settings of DFT's correction of a hop: it takes up to 10 quasi-Newton steps, which start from the potential's force constants and move no atom over 0.2 Å. They end once the next is predicted to change the energy by under 0.02 eV, or 0.06 after the last that is allowed, and that change is added. A saddle whose first forces reach 0.15 eV/Å (rms) is also tested by a step off it, if any step is left."], "values": {"barrier_in_all_three_directions_eV": 0.08, "hops_calculated_in_DFT": [{"between": "form A and form B", "atoms_move_by_Å": [1.48, 1.3], "saddle_above_the_lowest_form_eV": 0.07}, {"between": "form A and form B", "length_Å": 1.3, "saddle_above_the_lowest_form_eV": 0.08}, {"between": "form B and form B", "length_Å": 1.14, "saddle_above_the_lowest_form_eV": 0.08}, {"between": "form A and form B", "atoms_move_by_Å": [1.3, 1.19], "saddle_above_the_lowest_form_eV": 0.09}], "energy_above_the_lowest_form_eV": {"form A": 0.0, "form B": 0.07}, "neighbours_of_the_atom_that_moves_farthest": {"at_the_limiting_saddle": "4 Mg at 2.63 to 2.98 Å and 6 Al at 2.90 to 3.39 Å", "nearest_other_atom_there": "Mg at 3.14 Å"}, "size_correction_in_the_barrier_eV": -0.01, "by_the_learned_potential_alone": {"barrier_in_all_three_directions_eV": 0.04, "energies_along_the_limiting_hop_without_size_correction_eV": [0.0, 0.02, 0.03, 0.04, 0.05, 0.05, 0.04], "limiting_hop_bows_by_Å": 0.0}}, "structure": {"cell": {"a": 7.334}, "sites": [["Mg", "12d", 0.125, 0.2042, 0.4542], ["Al", "8c", 0.068, 0.068, 0.068]], "relaxed_in": "r²SCAN", "starting_structure": "a calculated one from the Open Quantum Materials Database"}, "ground_state": {"method": "r²SCAN", "program": "dft", "energy_above_hull_meV_per_atom": 0, "magnetic_order": "none"}, "notes_on_the_results": {"notes": ["As the potential relaxes it, without DFT, the interstitial can rest in several forms. Form A is a pair of Mg atoms 2.64 Å apart, in place of one on a site of Mg. Form B, which is 0.04 eV higher, is at (0.31, 0.38, 0.44), with 6 Mg at 2.63 to 2.84 Å and 4 Al at 3.00 to 3.43 Å.", "For the lowest interstitial, the limiting saddle, the other form and the other saddles, DFT's energy is that of a structure which the potential relaxed and DFT didn't, since DFT's forces on it were already small.", "On the potential's interstitial and saddle, r²SCAN found forces of 0.03 eV/Å (rms), for which the change from relaxing, under 0.02 eV, was only estimated.", "The easiest path, which crosses the crystal along ⟨100⟩, or along a like direction in a separate row, takes 0.07 eV, by a calculation that rests partly on structures which only the potential relaxed.", "In the supercell the potential has 0.05 eV for the saddle that limits its own easiest path, and on the same structures, with no atom moved, a second potential, PET-OMat, has 0.07 eV."]}, "run_times": {"this_property": ["The learned potential PET-MAD, relaxations and nudged elastic bands for an interstitial's hops, then single points of the smaller cell in PET-OMat (81 atoms, at least 4 paths, minima and saddles relaxed again with 321 atoms): 1.9 min on 16 vCPUs (Intel Xeon).", "The learned potential PET-MAD, finite-difference Hessian to precondition DFT's steps, 6 runs (81 atoms): 54 s to 1.7 min each on 4 vCPUs, summing to 9.3 min.", "r²SCAN single point, 6 runs (81 atoms, 32 k-points): 53 to 63 s each on 16 vCPUs (AMD EPYC), summing to 5.8 min.", "Together these used 2.7 vCPU-hours."]}}